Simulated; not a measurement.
{"material": "amorphous SiO₂/largely crystalline HfO₂ with an oxide layer of 50% Ba and 50% W", "family": "dipole layers between amorphous silica and largely crystalline hafnia", "design": {"dopant": "Ba", "codopant": "W", "share": 50}, "added_cations_1e14_per_cm2": {"Ba": 3.63, "W": 3.63}, "method": "Learned potentials made this structure. NEP89 quenched the two films, and PET-MAD relaxed them, and then, with every mass set to 25 u, melted the middle of the stack at 5000 K, held it at 3200 K for 4.5 ps, cooled it to 1400 K in 9 ps and then to 100 K, and relaxed it. r²SCAN at 500 eV (PAW, Γ point, dipole correction) then relaxed it for up to 12 steps, towards 0.12 eV/Å. Atoms tagged 0 stayed where the potentials put them, and those tagged 2 moved as one body. The undoped stacks' and crystalline oxides' values were calculated beforehand in the DFT code, with the same PAW files. A threshold shift is the vacuum step of a blank, which is the same stack with a layer of HfO₂, less this stack's.", "check_against_measurements": "This method missed its check: for six elements, differences between mean shifts were 0.32 V off, where 0.25 was allowed and predicting no change gives 0.44. That supports a large change's direction, and not its size. The other quantities are unchecked. No measured shift was compared for Ba. No measured shift was compared for W.", "limits": "There is no silicon channel, gate metal or fixed charge, and the layer was put at the interface by hand. The potentials have no explicit long-range electrostatics. PET-MAD's energies favour large dipoles more than r²SCAN's do, so it probably exaggerates differences between layers. The slab's free faces can set its gap. The melt's height is fixed by an assumed volume for each oxide, which the added thickness mostly repeats.", "note": "This is one small glass. Its step scatters from glass to glass by 0.6 to 1.2 V, depending on the layer, so only the mean of many is a prediction. A state's shares are as the DFT code divides it among the atoms, and another division would give other shares.", "zero_of_the_shifts": "The blank only adds HfO₂ to HfO₂, which should shift nothing, yet its vacuum step lies 0.26 ± 0.05 V from that of the stack with no layer, for an unknown cause. So the zero of these shifts is unsure by about that much, and those from the blank were mostly more negative than the measured ones.", "threshold_shift_of_all_cells_V": {"mean": -0.804, "standard_error": 0.086, "cells": 128, "mean_from_the_stack_with_no_layer": -0.54}, "r2SCAN": {"vacuum_step_hafnia_less_silica_eV": -1.153, "slab_gap_eV": 2.83, "highest_filled_state_shares": {"Si": 0.0, "O": 0.95, "Hf": 0.05, "W": 0.0, "Ba": 0.0}, "lowest_empty_state_shares": {"Si": 0.0, "O": 0.37, "Hf": 0.11, "W": 0.51, "Ba": 0.0}, "threshold_shift_V": -0.688, "largest_force_left_eV_per_angstrom": 0.042, "dopants": {"Ba": {"effective_coordination_number": 5.88, "oxygen_bond_angstrom": 2.721, "share_of_its_oxygens_on_Si": 0.45, "share_of_its_oxygens_on_Hf": 0.45}, "W": {"effective_coordination_number": 4.66, "oxygen_bond_angstrom": 1.854, "share_of_its_oxygens_on_Si": 0.14, "share_of_its_oxygens_on_Hf": 0.68}}, "Si_O_Si_bridges": 43, "oxygens_on_one_Si": 10, "O_O_bonds": 0}, "structure_from_the_learned_potentials": {"cell_angstrom": [10.5, 10.5, 30.0], "elements": "Si O O O O Si Si O O O Si O Si O O Si Si O Si Si O O O O O O O Si O O Si O O O O O O O Si O Si Si O O Si O Si O O O O Si O O O O Si O O O Si O O Si O O Si O O Si Si Si O O O O Hf O O Hf Hf O O O O O Hf O O O O O Hf O O O Hf O O O O O O Hf O O Hf Hf Hf O O O O O Hf O O Hf Hf Hf O O Hf O O Hf O O O O Hf Hf O O Hf O Hf O Hf Hf O Hf Hf O O O O O O W O O W O O O Ba Ba W O W O Ba O Ba O O O", "tags": "111110100100100011010101010011010011110010011010100100100001111001011011112111211211121112121122212211112122121221111112222221212122112222122222111111111111111111111111", "positions_angstrom": [[7.226, 2.867, 16.993], [8.624, 7.858, 10.556], [1.445, 9.192, 12.081], [7.805, 9.312, 12.407], [0.512, 4.517, 12.436], [1.683, 9.349, 5.834], [9.232, 6.759, 9.551], [3.358, 4.165, 8.43], [4.925, 0.256, 5.592], [8.808, 0.721, 10.687], [9.61, 0.079, 6.018], [5.833, 0.377, 8.058], [3.463, 2.268, 11.509], [0.012, 7.313, 8.71], [5.95, 8.423, 5.262], [5.747, 9.278, 8.328], [8.546, 2.172, 9.94], [2.769, 3.522, 12.206], [7.364, 8.308, 6.106], [6.316, 1.69, 11.683], [2.105, 6.207, 7.678], [1.634, 3.967, 14.775], [8.967, 1.576, 5.84], [0.238, 7.305, 16.72], [4.511, 8.769, 7.383], [5.798, 8.686, 9.795], [7.072, 8.589, 7.69], [4.584, 9.181, 5.789], [7.48, 1.377, 12.807], [2.615, 0.956, 11.946], [1.116, 0.447, 8.139], [4.993, 2.522, 12.114], [8.209, 4.13, 6.531], [3.106, 8.949, 5.111], [9.882, 7.93, 13.059], [2.88, 5.85, 13.312], [7.097, 2.642, 10.595], [3.515, 9.524, 10.486], [8.014, 2.541, 6.762], [8.266, 6.064, 8.431], [8.437, 7.81, 12.204], [0.682, 6.831, 7.306], [0.907, 7.991, 6.228], [9.945, 0.093, 13.085], [5.022, 9.309, 11.06], [1.533, 2.036, 8.124], [8.544, 0.24, 12.252], [8.243, 2.182, 8.334], [1.407, 4.792, 9.87], [2.145, 10.183, 7.146], [6.48, 2.259, 6.355], [2.159, 10.183, 11.008], [10.131, 0.107, 7.576], [10.202, 5.732, 6.65], [6.814, 4.317, 17.44], [7.892, 6.78, 5.937], [8.597, 5.654, 6.881], [3.987, 2.076, 7.164], [8.492, 9.428, 5.699], [9.57, 5.605, 10.626], [2.012, 4.519, 13.27], [3.648, 6.322, 9.9], [9.826, 3.089, 10.396], [5.31, 1.259, 6.796], [0.48, 10.253, 5.14], [3.53, 2.139, 9.89], [3.064, 2.584, 8.362], [1.238, 10.493, 9.709], [2.852, 7.341, 16.632], [2.675, 5.5, 8.997], [0.353, 9.227, 13.289], [0.165, 4.451, 10.808], [10.426, 0.276, 21.285], [3.4, 2.716, 21.049], [1.814, 9.382, 23.075], [1.75, 0.307, 19.603], [1.531, 1.911, 20.747], [4.967, 0.356, 18.776], [8.812, 9.382, 23.074], [5.31, 6.995, 20.784], [3.386, 9.526, 19.545], [3.564, 9.055, 24.888], [3.875, 0.136, 21.181], [7.053, 7.875, 20.383], [1.685, 8.363, 19.013], [1.809, 1.409, 22.874], [1.78, 6.832, 20.756], [8.708, 5.366, 19.165], [8.991, 0.255, 19.104], [5.313, 4.13, 23.074], [7.014, 5.512, 21.211], [8.814, 4.134, 23.077], [8.88, 6.765, 20.756], [2.016, 3.061, 18.854], [3.562, 1.363, 24.828], [0.062, 6.615, 24.838], [3.564, 10.494, 23.357], [0.317, 1.982, 16.764], [7.063, 6.614, 24.833], [1.814, 4.133, 23.072], [3.234, 1.936, 16.355], [0.08, 10.066, 17.511], [5.084, 10.098, 15.81], [5.332, 1.545, 20.778], [0.066, 3.804, 24.887], [5.23, 3.038, 19.327], [5.313, 7.909, 24.464], [0.062, 10.496, 23.358], [3.54, 4.162, 19.63], [7.062, 3.804, 24.889], [0.126, 5.604, 21.199], [0.062, 9.057, 24.887], [8.811, 1.41, 22.877], [3.552, 4.643, 17.262], [1.792, 3.418, 16.794], [4.608, 7.946, 18.735], [8.074, 2.259, 18.332], [8.695, 1.539, 20.783], [0.096, 9.514, 19.66], [8.812, 7.91, 24.464], [8.814, 6.661, 22.88], [3.564, 6.613, 24.836], [5.312, 2.658, 24.463], [5.31, 1.409, 22.877], [0.062, 1.363, 24.83], [6.884, 4.3, 19.51], [7.061, 9.055, 24.888], [3.545, 5.456, 21.281], [5.311, 6.657, 22.88], [0.023, 8.089, 21.06], [8.813, 2.658, 24.463], [1.812, 7.911, 24.468], [10.267, 2.742, 20.562], [6.967, 0.329, 21.204], [0.063, 5.248, 23.365], [5.314, 9.38, 23.072], [3.564, 5.247, 23.362], [7.064, 1.362, 24.834], [1.434, 8.886, 16.72], [7.064, 5.245, 23.362], [1.812, 6.661, 22.883], [1.813, 2.658, 24.46], [7.064, 10.496, 23.36], [3.563, 3.804, 24.888], [2.527, 5.953, 19.084], [5.234, 5.605, 19.227], [5.925, 1.912, 16.764], [5.093, 8.297, 12.26], [8.421, 2.644, 15.945], [4.068, 6.423, 17.593], [5.694, 0.289, 11.219], [7.666, 6.538, 12.76], [4.46, 0.757, 16.956], [1.168, 9.176, 14.712], [9.395, 7.704, 18.848], [0.147, 4.72, 17.189], [7.015, 8.693, 17.837], [5.228, 5.704, 11.541], [9.636, 6.167, 17.626], [8.335, 6.274, 16.483], [9.317, 1.095, 17.312], [8.345, 0.06, 16.322], [9.022, 4.846, 14.285], [7.163, 2.848, 20.876], [3.827, 8.0, 14.257], [3.508, 8.052, 20.993], [3.041, 9.988, 17.382], [5.396, 6.684, 16.481]]}, "structure_after_r2SCAN": {"cell_angstrom": [10.5, 10.5, 30.0], "elements": "Si O O O O Si Si O O O Si O Si O O Si Si O Si Si O O O O O O O Si O O Si O O O O O O O Si O Si Si O O Si O Si O O O O Si O O O O Si O O O Si O O Si O O Si O O Si Si Si O O O O Hf O O Hf Hf O O O O O Hf O O O O O Hf O O O Hf O O O O O O Hf O O Hf Hf Hf O O O O O Hf O O Hf Hf Hf O O Hf O O Hf O O O O Hf Hf O O Hf O Hf O Hf Hf O Hf Hf O O O O O O W O O W O O O Ba Ba W O W O Ba O Ba O O O", "tags": "111110100100100011010101010011010011110010011010100100100001111001011011112111211211121112121122212211112122121221111112222221212122112222122222111111111111111111111111", "positions_angstrom": [[6.461, 3.171, 16.68], [8.545, 7.953, 10.447], [1.321, 9.209, 12.015], [7.622, 9.354, 12.307], [0.379, 4.564, 12.305], [1.683, 9.349, 5.834], [9.194, 6.823, 9.515], [3.358, 4.165, 8.43], [4.925, 0.256, 5.592], [8.641, 0.749, 10.606], [9.61, 0.079, 6.018], [5.833, 0.377, 8.058], [3.353, 2.288, 11.534], [0.012, 7.313, 8.71], [5.95, 8.423, 5.262], [5.747, 9.278, 8.328], [8.436, 2.221, 9.924], [2.601, 3.472, 12.287], [7.364, 8.308, 6.106], [6.175, 1.754, 11.629], [2.105, 6.207, 7.678], [1.168, 4.198, 14.642], [8.967, 1.576, 5.84], [-0.558, 7.595, 16.402], [4.511, 8.769, 7.383], [5.764, 8.721, 9.81], [7.072, 8.589, 7.69], [4.584, 9.181, 5.789], [7.33, 1.422, 12.746], [2.574, 0.925, 11.95], [1.116, 0.447, 8.139], [4.881, 2.595, 12.118], [8.209, 4.13, 6.531], [3.106, 8.949, 5.111], [9.708, 7.992, 12.919], [2.714, 5.882, 13.222], [6.977, 2.704, 10.552], [3.436, 9.501, 10.444], [8.014, 2.541, 6.762], [8.266, 6.064, 8.431], [8.272, 7.866, 12.074], [0.682, 6.831, 7.306], [0.907, 7.991, 6.228], [9.77, 0.181, 12.926], [4.942, 9.34, 11.05], [1.533, 2.036, 8.124], [8.35, 0.281, 12.151], [8.243, 2.182, 8.334], [1.343, 4.783, 9.79], [2.145, 10.183, 7.146], [6.48, 2.259, 6.355], [2.102, 10.186, 10.978], [10.131, 0.107, 7.576], [10.202, 5.732, 6.65], [6.022, 4.606, 17.144], [7.892, 6.78, 5.937], [8.597, 5.654, 6.881], [3.987, 2.076, 7.164], [8.492, 9.428, 5.699], [9.51, 5.685, 10.601], [1.797, 4.591, 13.182], [3.586, 6.33, 9.948], [9.712, 3.137, 10.359], [5.31, 1.259, 6.796], [0.48, 10.253, 5.14], [3.46, 2.161, 9.916], [3.064, 2.584, 8.362], [1.175, 10.515, 9.703], [2.09, 7.54, 16.349], [2.675, 5.5, 8.997], [0.132, 9.312, 13.123], [0.07, 4.495, 10.7], [9.586, 0.589, 20.96], [2.584, 3.032, 20.792], [0.97, 9.72, 22.76], [0.944, 0.587, 19.317], [0.713, 2.205, 20.449], [4.224, 0.65, 18.509], [7.968, 9.72, 22.758], [4.5, 7.314, 20.481], [2.599, 9.836, 19.268], [2.72, 9.394, 24.573], [3.047, 0.47, 20.875], [6.236, 8.196, 20.055], [0.88, 8.654, 18.725], [0.966, 1.747, 22.558], [0.958, 7.146, 20.44], [7.896, 5.675, 18.84], [8.167, 0.526, 18.755], [4.469, 4.468, 22.759], [6.191, 5.836, 20.896], [7.97, 4.472, 22.762], [8.061, 7.083, 20.435], [1.217, 3.332, 18.622], [2.719, 1.701, 24.513], [-0.782, 6.953, 24.523], [2.721, 10.833, 23.042], [-0.465, 2.284, 16.422], [6.219, 6.952, 24.518], [0.97, 4.472, 22.757], [2.465, 2.149, 16.112], [-0.665, 10.374, 17.188], [4.375, 10.349, 15.555], [4.523, 1.858, 20.48], [-0.778, 4.142, 24.572], [4.416, 3.342, 19.045], [4.469, 8.248, 24.149], [-0.782, 10.835, 23.043], [2.741, 4.459, 19.384], [6.218, 4.142, 24.574], [-0.703, 5.926, 20.869], [-0.782, 9.396, 24.572], [7.967, 1.748, 22.562], [2.832, 4.872, 17.054], [1.072, 3.645, 16.603], [3.811, 8.209, 18.46], [7.313, 2.549, 18.001], [7.882, 1.841, 20.454], [-0.73, 9.821, 19.345], [7.968, 8.248, 24.149], [7.97, 6.999, 22.564], [2.72, 6.952, 24.521], [4.468, 2.996, 24.148], [4.467, 1.747, 22.562], [-0.781, 1.702, 24.515], [6.086, 4.606, 19.202], [6.217, 9.393, 24.573], [2.716, 5.789, 20.978], [4.467, 6.995, 22.565], [-0.812, 8.411, 20.747], [7.969, 2.997, 24.148], [0.968, 8.249, 24.152], [9.452, 3.04, 20.224], [6.147, 0.65, 20.892], [-0.78, 5.587, 23.049], [4.47, 9.718, 22.756], [2.72, 5.586, 23.047], [6.22, 1.701, 24.519], [0.73, 9.113, 16.551], [6.22, 5.584, 23.047], [0.968, 6.999, 22.568], [0.969, 2.997, 24.144], [6.22, 10.835, 23.045], [2.719, 4.143, 24.572], [1.716, 6.241, 18.78], [4.432, 5.889, 18.96], [5.167, 2.2, 16.47], [4.968, 8.379, 12.291], [7.64, 2.917, 15.623], [3.303, 6.667, 17.338], [5.539, 0.362, 11.164], [7.505, 6.581, 12.593], [3.738, 1.02, 16.689], [0.844, 9.359, 14.565], [8.587, 7.999, 18.513], [-0.594, 4.994, 16.87], [6.238, 8.952, 17.492], [5.055, 5.758, 11.722], [8.864, 6.434, 17.302], [7.607, 6.466, 16.122], [8.548, 1.363, 16.972], [7.599, 0.326, 15.969], [8.838, 4.868, 14.098], [6.371, 3.162, 20.555], [3.316, 8.221, 14.079], [2.68, 8.372, 20.702], [2.337, 10.235, 17.148], [4.638, 6.954, 16.228]]}, "run_times": ["melt and quench of 2 cells with the learned potential PET-MAD, 64 runs (168 atoms): 2,217 to 6,016 s each on 4 vCPUs (AMD EPYC, Intel Xeon).", "r²SCAN relaxation, 128 runs (168 atoms): 144 to 1,282 s each on 16 vCPUs (AMD EPYC, Intel Xeon).", "HSE06 single point, 4 runs (168 atoms): 447 to 1,241 s each on 16 vCPUs (AMD EPYC, Intel Xeon)."]}